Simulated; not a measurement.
{"formula": "Tl3La2ScSe6", "space_group": "C2/m", "property": "relaxed structure and formation energy", "method": {"name": "r²SCAN+rVV10", "program": "our DFT code"}, "notes": ["A learned potential took the relaxation's first steps, and DFT finished it. No distortion of lower symmetry was looked for, except any that an order of spins or orbitals brings, so the crystal may be unstable against one.", "The values with spin–orbit coupling rest on a further run, with no atom moved. All the others leave it out. In our tests on six compounds, our DFT code and VASP differed by 0.01 eV per atom on average in the coupling's effect on the formation energy.", "The hull is built from a list of measured and predicted phases of these elements, in the same method. Most of those were relaxed by a learned potential and then loosely by DFT, which in a few left the potential's cell as it was.", "In our tests the cohesive energies of 22 transition metals missed by 0.4 eV per atom on average, and a compound carries its elements' errors in proportion.", "Without spin–orbit coupling, which lowers free atoms of Tl, Pb, Bi and Po, the cohesive energy is too high.", "A label such as Tl1 counts that element's sites, in the structure's order.", "Our list of phases has no other structure of this formula, so none was compared.", "The gap in r²SCAN+rVV10 is typically 20 to 30% too narrow, by our tests."], "structure": {"cell": {"a": 7.357, "b": 12.698, "c": 7.994, "beta": 107.75}, "sites": [["Tl", "2a", 0, 0, 0], ["Tl", "4g", 0, 0.329, 0], ["La", "4h", 0, 0.1662, 0.5], ["Sc", "2d", 0, 0.5, 0.5], ["Se", "4i", 0.2617, 0, 0.7135], ["Se", "8j", 0.2229, 0.3458, 0.7056]], "relaxed_in": "r²SCAN+rVV10", "before_relaxation": {"source": "a calculated one from the Alexandria database", "space_group": "C2/m", "cell": {"a": 7.427, "b": 12.828, "c": 8.084, "beta": 107.76}, "sites": [["Tl", "2a", 0, 0, 0], ["Tl", "4g", 0, 0.3306, 0], ["La", "4h", 0, 0.1664, 0.5], ["Sc", "2d", 0, 0.5, 0.5], ["Se", "4i", 0.2597, 0, 0.7095], ["Se", "8j", 0.2226, 0.3454, 0.7033]]}}, "values": {"formation_energy_eV_per_atom": -1.562, "energy_above_hull_meV_per_atom": 20, "cohesive_energy_eV_per_atom": 4.56, "band_gap_eV": 1.36, "gap_is_direct": false, "least_direct_gap_eV": 1.73, "density_g_per_cm3": 6.58, "volume_Å3_per_atom": 29.64, "magnetic_order": "none", "formation_energy_with_spin_orbit_eV_per_atom": -1.526, "band_gap_with_spin_orbit_eV": 1.32, "least_direct_gap_with_spin_orbit_eV": 1.61, "dimensions_of_bonding": 3, "is_polar": false, "nearest_neighbours_Å": {"Sc–Se": 2.75, "La–Se": 2.99, "Tl–Se": 3.25}, "neighbours": {"Tl1": "6 Se (4 at 3.26 and 2 at 3.41 Å) [TlSe₆ octahedron, angles 74 to 106°]", "Tl2": "6 Se (2 at 3.25, 2 at 3.26 and 2 at 3.42 Å) [TlSe₆ octahedron, angles 74 to 102°]", "La": "6 Se (4 at 2.99 and 2 at 3.01 Å) [LaSe₆ octahedron, angles 81 to 95°]", "Sc": "6 Se (4 at 2.75 and 2 at 2.80 Å) [ScSe₆ octahedron]", "Se1": "1 Sc at 2.80 Å, 2 La at 3.01 Å and 3 Tl (2 at 3.25 and 1 at 3.41 Å)", "Se2": "1 Sc at 2.75 Å, 2 La at 2.99 Å and 3 Tl (2 at 3.26 and 1 at 3.42 Å)"}, "lowest_mixture_of_other_formulas": [{"formula": "TlLaSe2", "space_group": "R-3m", "share_of_atoms": 0.667, "formation_energy_eV_per_atom": -1.645, "structure_is_by_analogy": true}, {"formula": "TlScSe2", "space_group": "R-3m", "share_of_atoms": 0.333, "formation_energy_eV_per_atom": -1.457, "structure_is_from": "the Materials Project"}], "energy_above_that_mixture_meV_per_atom": 20}, "notes_on_the_results": {"notes": ["Through its 6 Se, each Tl shares edges with 6 Tl, 4 La and 2 Sc, and corners with 4 La and 2 Sc. Through its 6 Se, La shares edges with 6 Tl, 3 La and 3 Sc, and corners with 6 Tl. Through its 6 Se, Sc shares edges with 6 Tl and 6 La, and corners with 6 Tl.", "The formation energy is relative to hcp Tl, double hcp La, hcp Sc (ferromagnetic in r²SCAN+rVV10, unlike the real metal; the moments lower that metal by about 40 meV per Sc atom) and trigonal Se.", "No moments survive from a start with parallel spins.", "The band gap is indirect, from the zone-boundary point k = (0, 0, 0.5) to a point near k = (0.67, 0, −0.5). The least direct gap lies at the zone-boundary point k = (0, 0, 0.5). Here k is in the reciprocal axes of the conventional cell."], "on_the_method": {"known_error": "On compounds with a large volume per atom in our tests, it missed measured formation enthalpies by 0.06 eV per atom and volumes by 1.7% on average. Its competing phases and elements may have used any of our builds. Put on one zero, their energies agreed within 0.13 meV per atom in nine of ten, but about one magnetic run in fifty ended in another state."}}, "run_times": {"relaxation_and_ground_state": ["The learned potential PET-MAD, first guess at the structure, which DFT may not use (12 atoms): 10 s on 4 vCPUs (Intel Xeon).", "Our DFT code, r²SCAN+rVV10 single point, 2 runs (12 atoms, 3×3×3 k-mesh): 5 s and 25 s (spin-polarised) on 4 vCPUs.", "Our DFT code, r²SCAN+rVV10 relaxation, 2 runs (12 atoms): 8 s (3×3×3 k-mesh, 6 steps) and 12 s (5×5×5 k-mesh, 2 steps) on 16 vCPUs (Intel Xeon).", "Our DFT code, r²SCAN+rVV10 single point with band energies (12 atoms, 3×3×3 k-mesh, bands at 70 k-points): 5 s on 16 vCPUs (AMD EPYC).", "Our DFT code, r²SCAN+rVV10 single point with band energies (12 atoms, 3×3×3 k-mesh, bands at 22 k-points): 12 s on 4 vCPUs (Intel Xeon).", "Our DFT code, r²SCAN+rVV10+SOC single point with band energies (12 atoms, 3×3×3 k-mesh, bands at 11 k-points): 7 s on 16 vCPUs (AMD EPYC).", "Together these used 12 vCPU-minutes."]}}